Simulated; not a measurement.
{"formula": "BiPS4", "space_group": "Ibca", "property": "the gap in a hybrid made for molecules, with unscreened exchange at long range", "method": {"name": "a long-range corrected hybrid, starting from the crystal as relaxed in r²SCAN+rVV10", "program": "dft", "settings": {"hybrid": "CAM-B3LYP"}, "run_in": "CAM-B3LYP", "as_run": ["The DFT code calculated the crystal as relaxed in r²SCAN+rVV10, with no atom moved, in CAM-B3LYP, which has 19% exact exchange at short range and 65% at long range, with parameters fitted to molecules."], "in_general": "CAM-B3LYP (Yanai et al., 2004) and LC-ωPBE (Vydrov and Scuseria, 2006) lack a crystal's screening. Spin–orbit coupling and zero-point motion are left out. Allowing for those, in our tests CAM-B3LYP's gaps were 1 to 3 eV too wide in semiconductors and main-group oxides, and LC-ωPBE's 4 to 5, reaching 5 and 7 with partly filled d shells. CAM-B3LYP was within about 1 eV in alkali halides and alkaline-earth fluorides. The DFT code gives the levels and the moments. Our own scripts find the band edges, taking levels between the k-mesh's points from a like hybrid of shorter range.", "caveats": ["Spin–orbit coupling, which is left out, may narrow this gap. In our tests on 266 insulators with bismuth, pooled over methods from PBE and r²SCAN to hybrids and G₀W₀, it took 0.45 eV off the gap in the median, and up to 1.7."]}, "notes": ["The DFT code calculated the crystal as relaxed in r²SCAN+rVV10, with no atom moved, in CAM-B3LYP, which has 19% exact exchange at short range and 65% at long range, with parameters fitted to molecules."], "values": {"band_gap_by_CAM-B3LYP_in_eV": 4.87}, "structure": {"cell": {"a": 11.058, "b": 10.6, "c": 19.535}, "sites": [["Bi", "8e", 0, 0.25, 0.1059], ["Bi", "8e", 0, 0.25, 0.3624], ["P", "8c", 0.0366, 0, 0.25], ["P", "8d", 0.25, 0.2814, 0], ["S", "16f", 0.0707, 0.0046, 0.6646], ["S", "16f", 0.0958, 0.1108, 0.4964], ["S", "16f", 0.1409, 0.1584, 0.2578], ["S", "16f", 0.2404, 0.1738, 0.0864]], "relaxed_in": "r²SCAN+rVV10", "starting_structure": "a measured one from the Crystallography Open Database"}, "notes_on_the_results": {"notes": ["Band gap (CAM-B3LYP): 4.87 eV, indirect, from Γ to the zone-boundary point k = (0, 0, 1). The least direct gap is 4.90 eV, at the zone-boundary point k = (0, 0, 1). Spin–orbit coupling, which is left out, may narrow this gap. In our tests on 266 insulators with bismuth, pooled over methods from PBE and r²SCAN to hybrids and G₀W₀, it took 0.45 eV off the gap in the median, and up to 1.7. r²SCAN+rVV10's own gap is 1.78 eV, and direct. Here k is in the reciprocal axes of the conventional cell."]}, "run_times": {"this_calculation": ["CAM-B3LYP single point (48 atoms, 9 k-points): 7.0 min on 32 vCPUs (Intel Xeon).", "The DFT code, double-range-separated hybrid single point with band energies (48 atoms, 9 k-points, bands at 6 k-points): 5.2 min on 32 vCPUs (AMD EPYC).", "Together these used 6.5 vCPU-hours."]}}